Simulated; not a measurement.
{"formula": "EuHgPb", "space_group": "P6_3mc", "property": "orbital make-up of the electronic states", "method": {"name": "r²SCAN, with Löwdin's projections of the states", "program": "our DFT code", "known_error": "In our tests on 61 crystals, our DFT code and VASP agreed within 0.05 eV on a centre and 1 point on a share nine times in ten, but another choice of orbitals often changes a share by 10 to 60% of itself, and typically moves a centre by 0.1 eV, or by 0.3 for an early metal's d and 0.7 for a metal's p."}, "notes": ["Our DFT code projects the states on free atoms' orbitals, made orthogonal by Löwdin's method, and our own script averages over energy, so counts and shares are approximate.", "A shell's centre is the mean energy of the middle 80% of its filled states, over all its element's atoms, and its marks are the means around their 10% and 90% points. Its count includes its share of the bonds, so a formally empty shell has one too.", "Energies are from the Fermi level, and states are counted down to −12 eV, or −17 for Eu 5d, Hg 5d, Pb 6s and Pb 6p. A shell may have gaps between its marks, so its centre is a mean and needn't be a level. Weight in a distant band can pull a mark far out, and the centre too.", "Densities of states are of both spins, and are converged to about 5%, except beside narrow peaks and in dips. Those at the Fermi level are averaged over about 0.1 eV, so beside a steep edge they take in its tail.", "The rest of the states lies in shells that aren't named, such as most elements' outer s, or in no orbital, as between the atoms. Most metals' empty p shells aren't projected on, so their neighbours' counts and shares take in part of that weight.", "The d shell of Eu is wide enough to take in part of the neighbours' states, so its weight in the filled states and at the Fermi level can be too high.", "These states are calculated without spin–orbit coupling, which would split Eu 4f, Hg 5d and Pb 6p.", "The remaining notes are on the crystal's structure and ground state.", "r²SCAN puts Eu's filled 4f levels too high, which narrows the gap of a compound of divalent Eu or closes it, and its volume can be 5% too small.", "r²SCAN can choose the wrong magnetic order in a metal."], "caution": "The crystal's structure or ground state is in some doubt; see the notes after the results.", "values": {"filled_shells": {"Eu 5d": {"electrons_per_atom": 1.7, "centre_eV": -3.2, "lower_mark_eV": -9.0, "upper_mark_eV": -0.7}, "Eu 4f": {"electrons_per_atom": 6.9, "centre_eV": -0.51, "lower_mark_eV": -0.6, "upper_mark_eV": -0.4}, "Hg 5d": {"electrons_per_atom": 9.9, "centre_eV": -7.93, "lower_mark_eV": -8.2, "upper_mark_eV": -7.6}, "Pb 6s": {"electrons_per_atom": 1.6, "centre_eV": -9.09, "lower_mark_eV": -10.1, "upper_mark_eV": -4.9}, "Pb 6p": {"electrons_per_atom": 3.1, "centre_eV": -2.37, "lower_mark_eV": -6.0, "upper_mark_eV": -1.0}}, "states_at_the_fermi_level_per_eV_per_atom": 0.17, "mean_states_per_eV_per_atom_in_ranges_from_the_fermi_level": {"−1.5 to 0 eV": 1.89, "−0.3 to 0 eV": 0.19, "0 to 0.3 eV": 0.31, "0 to 1.5 eV": 0.53}, "shares_at_the_fermi_level_percent": {"Eu 5d": 35, "Pb 6p": 25, "Eu 4f": 15, "Pb 6s": 3, "Hg 5d": 2, "the rest": 19}, "states_at_the_fermi_level_per_eV_per_atom_of_its_element": {"Eu 5d": 0.18, "Eu 4f": 0.08, "Hg 5d": 0.01, "Pb 6s": 0.016, "Pb 6p": 0.13}}, "structure": {"cell": {"a": 5.019, "c": 8.026}, "sites": [["Eu", "2a", 0, 0, 0], ["Hg", "2b", "1/3", "2/3", 0.1895], ["Pb", "2b", "1/3", "2/3", 0.7851]], "relaxed_in": "r²SCAN", "starting_structure": "a calculated one from the Materials Project"}, "ground_state": {"method": "r²SCAN", "program": "our DFT code", "energy_above_hull_meV_per_atom": 0, "magnetic_order": "antiferromagnetic", "kind_of_order_is_decided_in_this_method": false}, "notes_on_the_results": {"notes": ["Within 1.5 eV of the Fermi level the density of states, per eV and atom and averaged over about 0.1 eV, is highest (10.67) at −0.50 eV. It stays above half of that from −0.62 to −0.43 eV. Within 1.5 eV of the Fermi level it is lowest (0.14) at −0.05 eV.", "The remaining notes are on the crystal's structure and ground state.", "Learned potentials relaxed some other structures of this formula and put them higher, and DFT didn't calculate them, so one may still be lower.", "The magnetic order is undecided, since the lowest states are too close to rank with confidence.", "Spin–orbit coupling takes the ground state's density of states at the Fermi level from 0.17 to 0.23 per eV per atom."]}, "run_times": {"this_property": ["Our DFT code, r²SCAN single point with density of states (24 atoms, 105 k-points, 416-point k-mesh for the density of states, spin-polarised): 13 min on 16 vCPUs (AMD EPYC)."]}}